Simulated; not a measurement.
{"formula": "RuSe2", "space_group": "Pa-3", "property": "relaxed structure and ground state", "method": {"name": "B3LYP", "program": "dft", "in_general": "The crystal is relaxed with density functional theory in a plane-wave PAW code, using B3LYP, a hybrid functional that was fitted to molecules, with a fifth of exact exchange, with spin. DFT starts from a learned potential's guess (PET-MAD or PET-OMat) where that lies near the starting structure, and from the starting structure too where the guess goes far. A few collinear magnetic orders are tried wherever a moment survives, and the relaxation keeps the starting symmetry unless such an order lowers it. All this is at 0 K, for perfectly ordered crystals, without zero-point energy, spin–orbit coupling, a Hubbard U or long-range dispersion forces. Here r²SCAN relaxes each crystal first and searches its magnetic orders. B3LYP then relaxes it again on a coarser k-mesh, and its energy is corrected to the usual mesh by the change that r²SCAN shows between the two. In HSE06, where we tested it, that leaves an error of about 2 meV per atom in an insulator, and up to 20 in a metal. Where both functionals give a crystal no moments and a gap of over 0.15 eV, and r²SCAN shows that the coarser mesh displaces its structure, that is corrected in the same way."}, "structure": {"cell": {"a": 6.055}, "sites": [["Ru", "4a", 0, 0, 0], ["Se", "8c", 0.3828, 0.3828, 0.3828]], "relaxed_in": "B3LYP", "starting_structure": "a measured one from the Crystallography Open Database", "before_relaxation": {"space_group": "Pa-3", "cell": {"a": 5.934}, "sites": [["Ru", "4a", 0, 0, 0], ["Se", "8c", 0.3807, 0.3807, 0.3807]]}}, "values": {"volume_Å3_per_atom": 18.5, "density_g_per_cm3": 7.75, "formation_energy_eV_per_atom": -0.537, "band_gap_eV": 1.99, "least_direct_gap_eV": 2.16, "magnetic_order": "none"}, "measured": ["Measured at an unlisted temperature: a = 5.934 Å (Lutz et al., Acta Crystallographica C, 1990; COD 9014395). The relaxed volume is 6.2% larger. In the measured cell, the relaxed fractional coordinates put every atom within 0.03 Å of its measured place."], "notes_on_the_results": {"notes": ["Relaxed RuSe₂: space group Pa-3, 12 atoms in the primitive cell, 18.50 Å³ per atom, 7.75 g/cm³", "Neighbours: Ru has 6 Se at 2.53 Å [RuSe₆ octahedron, angles 85 to 95°]. Se has 1 Se at 2.46 Å and 3 Ru at 2.53 Å.", "Formation energy: −0.537 eV per atom, from hcp Ru (space group P6_3/mmc) and trigonal Se (space group P3_121).", "Magnetism: no moments. No lower state with moments came from a search in r²SCAN, or from a start with high spins in B3LYP.", "r²SCAN had relaxed the crystal to 17.74 Å³ per atom.", "Band gap (B3LYP): 1.99 eV, indirect, from a point near k = (0.4, 0, 0) to Γ. The least direct gap is 2.16 eV, at Γ. On this structure r²SCAN's gap is 0.77 eV, and its least direct gap is 1.08 eV. Here k is in the reciprocal axes of the conventional cell."]}, "run_times": {"this_calculation": ["r²SCAN single point, 5 runs (12 atoms): from 5 s (54 k-points) to 10 s (54 k-points, spin-polarised) on 4 vCPUs, summing to 39 s.", "r²SCAN relaxation (12 atoms, 5×5×5 k-mesh, 5 steps): 10 s on 4 vCPUs (Intel Xeon).", "B3LYP single point, 3 runs (12 atoms): from 20 s (54 k-points) to 55 s (5×5×5 k-mesh) on 16 vCPUs, summing to 1.9 min.", "B3LYP single point, 2 runs (12 atoms, 54 k-points): 53 s (spin-polarised) and 76 s on 16 vCPUs.", "PBEsol+U single point (12 atoms, 3×3×3 k-mesh, spin-polarised): 4 s on 4 vCPUs (Intel Xeon).", "B3LYP relaxation (12 atoms, 54 k-points, 5 steps): 1.9 min on 16 vCPUs (AMD EPYC).", "r²SCAN single point with band energies, 2 runs (12 atoms, 5×5×5 k-mesh): 8 s (bands at 12 k-points) and 12 s (bands at 48 k-points) on 4 vCPUs (Intel Xeon).", "B3LYP single point with band energies (12 atoms, 5×5×5 k-mesh, bands at 2 k-points): 64 s on 16 vCPUs (AMD EPYC).", "Together these used 1.9 vCPU-hours."]}}